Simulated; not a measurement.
{"material": "ScPd₂Ga on CdTe(001)", "family": "metallic compounds on III–V and II–VI semiconductors", "design": {"semiconductor": "CdTe", "face": "(001)", "contact": "ScPd2Ga"}, "name": "ScPd₂Ga on CdTe(001)", "semiconductor": "CdTe", "semiconductor_face": "(001)", "contact": "ScPd2Ga", "contact_structure": "relaxed from COD 1523491", "contact_space_group": "Fm-3m", "spin": "none, so any magnetic order is left out", "terminating_element": null, "segregated_element": null, "method": "Periodic cells of alternating semiconductor and contact, each with two interfaces and its own orientation of the contact, which takes the strain. The learned potential PET-MAD chose each cell's endings and arrangement. Our DFT code then relaxed all but the semiconductor's middle in r²SCAN (PAW, 480 eV). A barrier joins r²SCAN's Fermi level to the bulk's HSE06 band edges through the electrostatic potential in that middle, with spin–orbit coupling in the valence edge. It and the interface energy are means of the cell's two interfaces. The interface energy is against the bulk semiconductor and the strained contact, whose strain energy is the learned potential's, at the chemical potentials given, which are in the middle of any range that is left free, and against the pure element for any added atoms. That with no reservoir has each cell at the potentials that favour it least, of those that the two crystals allow. A relaxation has settled once its forces are under 0.12 eV/Å and the next step promises under 0.03 eV, or once they are under 0.35 eV/Å and two steps have gained under 0.03 eV.", "check_against_measurements": {"summary": "This method failed its comparison with measurements on such contacts. Against 47 published barriers of cleanly laid contacts on III–V crystals, nearly all pure metals and two on an antimony-covered face, it was 0.30 eV off (root mean square), and 0.19 eV too low on average. The difference between two contacts on one crystal was 0.22 eV off, which is worse than the 0.17 eV of predicting none, though the difference between two semiconductors under one metal did beat that. These compounds, the ordered alloys and interface energies are unchecked. So these values are this method's, and aren't known to be a real contact's.", "properties": {}}, "notes": ["every interface is clean and at 0 K; the search lets the outer 3 to 4 Å of each crystal mix, which for a reactive metal can take up most or all of the contact, as that may be only 11 Å thick", "the search is short and can miss the lowest arrangement, and the barriers have no image lowering or band bending", "the k-mesh is shifted to leave out the zone's centre, so states at a band's very edge aren't sampled; a negative barrier means that the Fermi level lies in the band, and its size is rough", "VASP supplied the band edges' small steps from the k-mesh to the true extrema, and the spin–orbit shift", "the comparison with measurements above has no II–VI crystal; in a separate one, electron barriers on ZnS, ZnTe and CdTe were nearly 0.4 eV too low"], "caution": "Some of these results are doubtful; see the notes after them.", "electron_barrier_eV": 0.12, "hole_barrier_eV": 1.13, "hse06_band_gap_eV": 1.24, "interface_energy_J_per_m2": 0.31, "interface_energy_with_no_reservoir_J_per_m2": 1.11, "values_are": "means over the cells", "cells_without_a_result": 0, "barrier_standard_error_eV": 0.37, "barrier_standard_error_is": "from these cells' scatter", "chemical_potentials_against_the_elements_eV": {"Cd": -0.57, "Te": -0.57, "Sc": -1.2, "Pd": -0.6, "Ga": -1.2}, "cells": [{"contact_face": "(100)", "contact_strains_percent": [3.5, 3.5], "area_angstrom2": 43.0, "formula": "Cd14Ga8Pd19Sc10Te16", "electron_barrier_eV": -0.26, "hole_barrier_eV": 1.5, "interface_energy_J_per_m2": 0.3, "rough_electron_barriers_at_the_semiconductors_upper_and_lower_faces_from_the_field_in_its_middle_eV": [-0.31, -0.21], "k_mesh": [4, 4, 1], "largest_force_eV_per_angstrom": 0.109, "relaxation_settled": true, "thickest_mixed_layer_angstrom": 0.1, "contact_atoms": 37, "contact_atoms_over_3.6_angstrom_from_the_semiconductors": 22, "structure_from_the_learned_potential": {"lattice_angstrom": [[4.639, 4.639, 0.0], [-4.639, 4.639, 0.0], [-4.714, -0.057, 37.231]], "species": ["Pd", "Pd", "Pd", "Pd", "Ga", "Sc", "Sc", "Ga", "Pd", "Pd", "Pd", "Sc", "Cd", "Te", "Te", "Cd", "Te", "Te", "Cd", "Cd", "Te", "Te", "Cd", "Cd", "Te", "Te", "Cd", "Cd", "Te", "Te", "Cd", "Cd", "Te", "Te", "Cd", "Cd", "Te", "Te", "Cd", "Te", "Te", "Cd", "Sc", "Pd", "Pd", "Pd", "Pd", "Sc", "Sc", "Ga", "Ga", "Pd", "Pd", "Pd", "Pd", "Sc", "Sc", "Ga", "Ga", "Pd", "Pd", "Pd", "Pd", "Sc", "Sc", "Ga", "Ga"], "cartesian_positions_angstrom": [[0.28, 4.681, -15.664], [4.916, 4.681, -15.657], [2.227, 2.372, -15.622], [-2.422, 2.352, -15.632], [-0.024, 7.01, -14.214], [2.476, 4.686, -14.076], [-1.92, 4.678, -14.145], [-0.003, 2.337, -14.142], [0.364, 9.287, -12.871], [2.263, 2.329, -12.7], [-2.337, 2.416, -12.718], [-0.11, 2.116, -11.137], [-0.048, 7.124, -11.176], [-2.144, 4.685, -11.042], [2.171, 4.687, -11.114], [0.09, 4.655, -8.96], [0.026, 2.03, -8.188], [0.024, 7.279, -8.228], [-2.306, 2.322, -6.535], [2.374, 2.314, -6.532], [-2.32, 4.639, -4.92], [2.32, 4.639, -4.92], [4.639, 4.639, -3.28], [0.0, 4.639, -3.28], [0.0, 2.32, -1.64], [0.0, 6.959, -1.64], [2.32, 6.959, 0.0], [2.32, 2.32, 0.0], [-2.32, 4.639, 1.64], [2.32, 4.639, 1.64], [4.639, 4.639, 3.28], [0.0, 4.639, 3.28], [0.0, 2.32, 4.92], [0.0, 6.959, 4.92], [2.326, 6.942, 6.529], [2.325, 2.329, 6.531], [1.985, 4.636, 8.203], [-2.063, 4.635, 8.198], [4.61, 4.618, 8.986], [-0.098, 6.963, 11.047], [-0.1, 2.284, 11.047], [2.324, 4.621, 11.123], [-1.946, 4.621, 11.169], [-4.356, 4.622, 12.717], [2.138, 2.317, 12.73], [2.141, 6.915, 12.734], [0.235, 4.622, 12.87], [-0.156, 6.951, 14.177], [-0.155, 2.294, 14.177], [-2.167, 4.618, 14.177], [2.5, 4.619, 14.25], [2.16, 6.944, 15.675], [2.162, 2.293, 15.675], [-4.427, 4.622, 15.667], [0.213, 4.622, 15.72], [2.53, 4.62, 17.171], [-2.112, 4.618, 17.157], [-0.096, 6.942, 17.15], [-0.094, 2.295, 17.148], [-2.491, 2.302, 18.641], [-2.488, 6.939, 18.641], [-4.42, 4.618, 18.615], [0.204, 4.623, 18.641], [-0.167, 2.3, 20.098], [-0.165, 6.945, 20.111], [-2.168, 4.623, 20.135], [2.452, 4.621, 20.12]]}, "structure_relaxed_in_r2scan": {"lattice_angstrom": [[4.639, 4.639, 0.0], [-4.639, 4.639, 0.0], [-4.7, -0.064, 37.234]], "species": ["Pd", "Pd", "Pd", "Pd", "Ga", "Sc", "Sc", "Ga", "Pd", "Pd", "Pd", "Sc", "Cd", "Te", "Te", "Cd", "Te", "Te", "Cd", "Cd", "Te", "Te", "Cd", "Cd", "Te", "Te", "Cd", "Cd", "Te", "Te", "Cd", "Cd", "Te", "Te", "Cd", "Cd", "Te", "Te", "Cd", "Te", "Te", "Cd", "Sc", "Pd", "Pd", "Pd", "Pd", "Sc", "Sc", "Ga", "Ga", "Pd", "Pd", "Pd", "Pd", "Sc", "Sc", "Ga", "Ga", "Pd", "Pd", "Pd", "Pd", "Sc", "Sc", "Ga", "Ga"], "cartesian_positions_angstrom": [[0.262, 4.701, -15.71], [4.925, 4.674, -15.673], [2.175, 2.398, -15.615], [-2.473, 2.367, -15.619], [-0.052, 7.039, -14.239], [2.441, 4.694, -14.087], [-1.911, 4.685, -14.14], [-0.012, 2.282, -14.142], [0.357, 9.243, -12.844], [2.256, 2.322, -12.674], [-2.258, 2.425, -12.698], [-0.06, 2.182, -11.165], [-0.016, 6.961, -11.297], [-2.204, 4.682, -10.953], [2.264, 4.674, -11.066], [0.123, 4.674, -9.004], [0.019, 2.045, -8.171], [0.028, 7.29, -8.207], [-2.322, 2.323, -6.572], [2.381, 2.312, -6.578], [-2.32, 4.639, -4.92], [2.32, 4.639, -4.92], [4.639, 4.639, -3.28], [0.0, 4.639, -3.28], [0.0, 2.32, -1.64], [0.0, 6.959, -1.64], [2.32, 6.959, 0.0], [2.32, 2.32, 0.0], [-2.32, 4.639, 1.64], [2.32, 4.639, 1.64], [4.639, 4.639, 3.28], [0.0, 4.639, 3.28], [0.0, 2.32, 4.92], [0.0, 6.959, 4.92], [2.324, 6.934, 6.574], [2.324, 2.33, 6.574], [1.967, 4.632, 8.183], [-2.047, 4.631, 8.205], [4.597, 4.619, 9.003], [-0.067, 6.964, 10.995], [-0.069, 2.277, 10.995], [2.361, 4.625, 11.214], [-1.989, 4.622, 11.216], [-4.378, 4.618, 12.67], [2.14, 2.309, 12.714], [2.144, 6.938, 12.722], [0.175, 4.619, 12.875], [-0.16, 6.947, 14.206], [-0.156, 2.289, 14.204], [-2.186, 4.621, 14.182], [2.5, 4.622, 14.244], [2.149, 6.949, 15.68], [2.158, 2.292, 15.677], [-4.411, 4.623, 15.664], [0.236, 4.615, 15.718], [2.57, 4.626, 17.176], [-2.083, 4.616, 17.176], [-0.121, 6.947, 17.15], [-0.115, 2.289, 17.146], [-2.535, 2.301, 18.643], [-2.518, 6.939, 18.627], [-4.393, 4.623, 18.601], [0.233, 4.619, 18.637], [-0.208, 2.299, 20.088], [-0.213, 6.944, 20.111], [-2.154, 4.634, 20.143], [2.457, 4.627, 20.138]]}}, {"contact_face": "(110)", "contact_strains_percent": [3.5, -2.4], "area_angstrom2": 86.1, "formula": "Cd28Ga13Pd35Sc18Te32", "electron_barrier_eV": 0.49, "hole_barrier_eV": 0.76, "interface_energy_J_per_m2": 0.32, "rough_electron_barriers_at_the_semiconductors_upper_and_lower_faces_from_the_field_in_its_middle_eV": [0.3, 0.67], "k_mesh": [4, 2, 1], "largest_force_eV_per_angstrom": 0.118, "relaxation_settled": true, "thickest_mixed_layer_angstrom": 0.3, "contact_atoms": 66, "contact_atoms_over_3.6_angstrom_from_the_semiconductors": 35, "structure_from_the_learned_potential": {"lattice_angstrom": [[4.639, 4.639, 0.0], [-9.278, 9.278, 0.0], [0.617, 1.488, 37.212]], "species": ["Ga", "Sc", "Sc", "Ga", "Sc", "Pd", "Ga", "Pd", "Pd", "Pd", "Pd", "Pd", "Pd", "Pd", "Pd", "Ga", "Pd", "Pd", "Te", "Cd", "Sc", "Sc", "Sc", "Pd", "Te", "Te", "Te", "Cd", "Cd", "Cd", "Te", "Te", "Te", "Te", "Cd", "Cd", "Cd", "Cd", "Te", "Te", "Te", "Te", "Cd", "Cd", "Cd", "Cd", "Te", "Te", "Te", "Te", "Cd", "Cd", "Cd", "Cd", "Te", "Te", "Te", "Te", "Cd", "Cd", "Cd", "Cd", "Te", "Te", "Te", "Te", "Cd", "Cd", "Cd", "Cd", "Te", "Te", "Te", "Te", "Cd", "Cd", "Cd", "Cd", "Te", "Te", "Te", "Te", "Sc", "Sc", "Pd", "Sc", "Pd", "Pd", "Pd", "Pd", "Sc", "Sc", "Sc", "Pd", "Pd", "Pd", "Pd", "Pd", "Ga", "Ga", "Ga", "Pd", "Sc", "Sc", "Sc", "Pd", "Pd", "Pd", "Pd", "Pd", "Pd", "Ga", "Ga", "Ga", "Sc", "Sc", "Sc", "Pd", "Pd", "Pd", "Pd", "Pd", "Pd", "Ga", "Ga", "Ga"], "cartesian_positions_angstrom": [[0.85, 4.794, -15.924], [-3.014, 13.288, -16.036], [3.237, 7.105, -15.965], [-5.265, 10.942, -15.879], [0.162, 10.211, -15.851], [0.418, 7.444, -15.817], [-2.186, 7.894, -15.692], [-1.748, 5.294, -15.815], [-4.82, 8.321, -15.886], [-5.819, 13.548, -15.856], [-2.643, 10.491, -15.83], [-7.859, 11.467, -15.884], [1.958, 5.928, -13.9], [-0.232, 3.726, -13.876], [-6.438, 9.671, -13.9], [-1.456, 11.796, -13.868], [-4.009, 12.085, -13.841], [-3.53, 6.691, -13.601], [-4.547, 14.843, -13.669], [1.714, 8.623, -13.502], [-0.714, 6.421, -13.364], [-3.722, 9.395, -13.444], [-6.822, 12.484, -13.372], [-0.959, 9.292, -13.582], [0.885, 4.825, -11.6], [-5.368, 10.811, -11.628], [-2.162, 7.994, -11.424], [-4.731, 5.896, -11.226], [0.142, 4.698, -8.708], [-4.713, 9.443, -8.993], [0.049, 7.327, -8.171], [-4.703, 6.768, -8.445], [-4.634, 11.986, -8.109], [0.012, 2.062, -8.264], [-2.364, 11.579, -6.541], [2.276, 2.316, -6.56], [-2.251, 2.313, -6.563], [-2.242, 6.935, -6.586], [-6.959, 9.278, -4.92], [2.32, 4.639, -4.92], [-2.32, 4.639, -4.92], [-2.32, 9.278, -4.92], [0.0, 9.278, -3.28], [-4.639, 9.278, -3.28], [4.639, 4.639, -3.28], [0.0, 4.639, -3.28], [-4.639, 6.959, -1.64], [-4.639, 11.598, -1.64], [0.0, 2.32, -1.64], [0.0, 6.959, -1.64], [-2.32, 2.32, 0.0], [-2.32, 6.959, 0.0], [-2.32, 11.598, 0.0], [2.32, 2.32, 0.0], [-2.32, 4.639, 1.64], [-2.32, 9.278, 1.64], [-6.959, 9.278, 1.64], [2.32, 4.639, 1.64], [4.639, 4.639, 3.28], [0.0, 4.639, 3.28], [0.0, 9.278, 3.28], [-4.639, 9.278, 3.28], [0.0, 2.32, 4.92], [0.0, 6.959, 4.92], [-4.639, 6.959, 4.92], [-4.639, 11.598, 4.92], [-2.32, 11.596, 6.627], [2.332, 2.254, 6.564], [2.322, 7.045, 6.448], [-2.33, 6.938, 6.546], [2.484, 4.736, 8.059], [-2.453, 4.581, 8.22], [-2.278, 9.205, 8.211], [-7.068, 9.31, 8.331], [0.078, 4.705, 9.421], [-4.626, 9.148, 9.915], [-0.059, 9.122, 10.177], [-0.171, 0.123, 10.143], [-2.628, 11.374, 11.375], [1.796, 2.958, 11.441], [-1.748, 6.624, 11.474], [1.893, 6.635, 12.167], [-7.025, 9.485, 12.287], [-4.511, 6.979, 12.413], [-4.915, 12.518, 12.454], [-0.412, 4.349, 12.61], [-1.493, 9.133, 12.559], [-4.412, 9.608, 12.577], [-3.278, 4.591, 12.637], [-0.162, 1.445, 12.619], [-0.128, 7.667, 14.38], [2.926, 4.609, 14.344], [-3.035, 10.985, 14.403], [-1.856, 2.88, 14.701], [-5.891, 11.139, 14.756], [-2.901, 8.106, 14.806], [-8.144, 9.074, 14.735], [-4.956, 5.856, 14.81], [-5.474, 8.559, 14.763], [-2.363, 5.503, 14.868], [0.766, 2.384, 14.837], [0.238, 4.982, 15.06], [-0.889, 3.846, 17.066], [-3.951, 6.98, 17.006], [-7.024, 10.096, 16.975], [-4.24, 9.779, 16.867], [1.96, 3.566, 16.892], [-1.179, 6.689, 16.943], [-0.58, 1.078, 16.706], [-3.646, 4.154, 16.779], [-6.703, 7.334, 16.798], [-4.688, 12.398, 16.771], [1.526, 6.271, 16.88], [-1.618, 9.313, 16.822], [-0.092, 7.887, 19.133], [-3.059, 10.843, 19.082], [3.085, 4.728, 19.069], [-8.182, 8.838, 19.084], [-2.078, 2.75, 19.177], [-5.022, 5.928, 19.288], [0.393, 5.179, 19.091], [-2.777, 8.157, 19.129], [-5.748, 11.333, 19.064], [0.732, 2.384, 19.097], [-2.35, 5.479, 19.165], [-5.46, 8.589, 19.115]]}, "structure_relaxed_in_r2scan": {"lattice_angstrom": [[4.639, 4.639, 0.0], [-9.278, 9.278, 0.0], [0.617, 1.524, 37.266]], "species": ["Ga", "Sc", "Sc", "Ga", "Sc", "Pd", "Ga", "Pd", "Pd", "Pd", "Pd", "Pd", "Pd", "Pd", "Pd", "Ga", "Pd", "Pd", "Te", "Cd", "Sc", "Sc", "Sc", "Pd", "Te", "Te", "Te", "Cd", "Cd", "Cd", "Te", "Te", "Te", "Te", "Cd", "Cd", "Cd", "Cd", "Te", "Te", "Te", "Te", "Cd", "Cd", "Cd", "Cd", "Te", "Te", "Te", "Te", "Cd", "Cd", "Cd", "Cd", "Te", "Te", "Te", "Te", "Cd", "Cd", "Cd", "Cd", "Te", "Te", "Te", "Te", "Cd", "Cd", "Cd", "Cd", "Te", "Te", "Te", "Te", "Cd", "Cd", "Cd", "Cd", "Te", "Te", "Te", "Te", "Sc", "Sc", "Pd", "Sc", "Pd", "Pd", "Pd", "Pd", "Sc", "Sc", "Sc", "Pd", "Pd", "Pd", "Pd", "Pd", "Ga", "Ga", "Ga", "Pd", "Sc", "Sc", "Sc", "Pd", "Pd", "Pd", "Pd", "Pd", "Pd", "Ga", "Ga", "Ga", "Sc", "Sc", "Sc", "Pd", "Pd", "Pd", "Pd", "Pd", "Pd", "Ga", "Ga", "Ga"], "cartesian_positions_angstrom": [[0.864, 4.758, -15.952], [-3.007, 13.247, -16.063], [3.22, 7.134, -15.992], [-5.267, 10.959, -15.928], [0.186, 10.211, -15.776], [0.405, 7.427, -15.797], [-2.199, 7.909, -15.65], [-1.739, 5.326, -15.776], [-4.806, 8.335, -15.912], [-5.826, 13.561, -15.878], [-2.671, 10.457, -15.795], [-7.849, 11.448, -15.906], [1.95, 5.964, -13.918], [-0.265, 3.748, -13.886], [-6.435, 9.681, -13.925], [-1.473, 11.808, -13.879], [-4.037, 12.091, -13.859], [-3.556, 6.704, -13.536], [-4.553, 14.849, -13.665], [1.696, 8.642, -13.474], [-0.742, 6.46, -13.357], [-3.737, 9.395, -13.456], [-6.848, 12.495, -13.435], [-0.966, 9.321, -13.526], [0.895, 4.842, -11.616], [-5.408, 10.853, -11.65], [-2.186, 8.02, -11.354], [-4.749, 5.879, -11.204], [0.152, 4.685, -8.752], [-4.631, 9.429, -9.091], [0.064, 7.314, -8.176], [-4.698, 6.774, -8.428], [-4.629, 11.961, -8.119], [0.008, 2.049, -8.263], [-2.368, 11.584, -6.548], [2.286, 2.311, -6.576], [-2.249, 2.313, -6.566], [-2.226, 6.941, -6.594], [-6.959, 9.278, -4.92], [2.32, 4.639, -4.92], [-2.32, 4.639, -4.92], [-2.32, 9.278, -4.92], [0.0, 9.278, -3.28], [-4.639, 9.278, -3.28], [4.639, 4.639, -3.28], [0.0, 4.639, -3.28], [-4.639, 6.959, -1.64], [-4.639, 11.598, -1.64], [0.0, 2.32, -1.64], [0.0, 6.959, -1.64], [-2.32, 2.32, 0.0], [-2.32, 6.959, 0.0], [-2.32, 11.598, 0.0], [2.32, 2.32, 0.0], [-2.32, 4.639, 1.64], [-2.32, 9.278, 1.64], [-6.959, 9.278, 1.64], [2.32, 4.639, 1.64], [4.639, 4.639, 3.28], [0.0, 4.639, 3.28], [0.0, 9.278, 3.28], [-4.639, 9.278, 3.28], [0.0, 2.32, 4.92], [0.0, 6.959, 4.92], [-4.639, 6.959, 4.92], [-4.639, 11.598, 4.92], [-2.328, 11.598, 6.627], [2.329, 2.259, 6.563], [2.32, 7.056, 6.464], [-2.326, 6.948, 6.556], [2.487, 4.73, 8.049], [-2.446, 4.591, 8.238], [-2.279, 9.215, 8.212], [-7.089, 9.316, 8.302], [0.09, 4.669, 9.449], [-4.65, 9.034, 9.925], [-0.063, 9.131, 10.198], [-0.193, 0.133, 10.152], [-2.644, 11.348, 11.36], [1.8, 2.962, 11.5], [-1.772, 6.653, 11.55], [1.888, 6.637, 12.146], [-7.014, 9.437, 12.207], [-4.571, 6.979, 12.39], [-4.889, 12.525, 12.471], [-0.407, 4.373, 12.607], [-1.492, 9.16, 12.601], [-4.43, 9.607, 12.569], [-3.29, 4.566, 12.668], [-0.191, 1.438, 12.635], [-0.141, 7.659, 14.399], [2.931, 4.588, 14.354], [-3.038, 10.979, 14.402], [-1.847, 2.88, 14.674], [-5.932, 11.112, 14.66], [-2.914, 8.059, 14.776], [-8.135, 9.097, 14.692], [-4.925, 5.871, 14.81], [-5.461, 8.569, 14.748], [-2.346, 5.473, 14.888], [0.746, 2.401, 14.825], [0.252, 4.994, 15.06], [-0.888, 3.842, 17.055], [-3.958, 6.984, 17.035], [-6.999, 10.101, 16.923], [-4.218, 9.79, 16.92], [1.961, 3.563, 16.896], [-1.176, 6.692, 16.982], [-0.568, 1.064, 16.713], [-3.679, 4.121, 16.766], [-6.72, 7.307, 16.739], [-4.692, 12.398, 16.721], [1.55, 6.273, 16.876], [-1.624, 9.306, 16.779], [-0.083, 7.92, 19.164], [-3.018, 10.886, 19.099], [3.108, 4.724, 19.09], [-8.116, 8.906, 19.057], [-2.056, 2.758, 19.185], [-4.944, 6.016, 19.419], [0.419, 5.183, 19.097], [-2.783, 8.158, 19.188], [-5.757, 11.326, 19.051], [0.737, 2.403, 19.119], [-2.35, 5.487, 19.181], [-5.437, 8.609, 19.161]]}}], "notes_on_the_results": {"notes": ["in cells 1 and 2 the two interfaces together are rich in the semiconductor's anions, as the search could choose among a face's endings and add atoms; a real contact with fewer to draw on could have another barrier", "at electron barriers under 0.12 eV the Fermi level is inside r²SCAN's own conduction band, whose electrons may hold the barrier up", "the search could add or remove atoms at the chemical potentials given, as if from a reservoir, and the interface energy includes what that gained; had the two crystals been their only source, with pure elements left over, the same cells would give 1.11 J/m², or less if those elements reacted in turn", "the calculated gap is 0.2 to 0.4 eV narrower than the measured one"]}, "run_times": ["structure search with the learned potential PET-MAD, 2 runs (67 to 126 atoms): 339 to 561 s each on 16 vCPUs (AMD EPYC).", "r²SCAN relaxation in our DFT code, 2 runs (67 to 126 atoms): 44 to 209 s each on 16 vCPUs (AMD EPYC).", "r²SCAN single point in our DFT code (67 atoms): 171 s on 16 vCPUs (AMD EPYC).", "r²SCAN single point in our DFT code (126 atoms): 179 s on 16 vCPUs (AMD EPYC)."]}